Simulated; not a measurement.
{"title": "HCl replacing OH on (*O)₃Si(OH), on α-cristobalite SiO₂(101) with 4.9 single silanols per nm²", "sort": "exchange of an end group", "process": "chemical etching, by neutral molecules or atoms in a vacuum, with no ions, light or solvent", "equation": "(*O)₃Si(OH) + HCl(g) → (*O)₃SiCl + H₂O(g)", "notation": "A star marks an atom that is bound to the rest of the solid, a dot a dangling bond, and (g) one molecule or atom in the gas.", "surface": "α-cristobalite SiO₂(101) with 4.9 single silanols per nm².", "molecules": ["HCl, hydrogen chloride"], "series": [{"series": "A molecule breaks one of a surface atom's bonds (the proton's relay: none; the surface: α-cristobalite SiO₂(101) with 4.9 single silanols per nm²; the site: 1; the bond: to OH; the atom's end groups: (OH); the atom's bonds to the solid: 3)", "what_changes": "the etchant", "here": "HCl"}, {"series": "A molecule breaks one of a surface atom's bonds (the etchant: HCl; the surface: α-cristobalite SiO₂(101) with 4.9 single silanols per nm²; the site: 1; the bond: to OH; the atom's end groups: (OH); the atom's bonds to the solid: 3)", "what_changes": "the proton's relay", "here": "none"}, {"series": "A molecule breaks one of a surface atom's bonds (the etchant: HCl; the proton's relay: none; the surface: α-cristobalite SiO₂(101) with 4.9 single silanols per nm²; the site: 1; the atom's bonds to the solid: 3; the kind of bond: an end group's)", "what_changes": "the atom's end groups", "here": "(OH), bond to OH"}, {"series": "A molecule breaks one of a surface atom's bonds (the etchant: HCl; the proton's relay: none; the surface: α-cristobalite SiO₂(101) with 4.9 single silanols per nm²; the site: 1; the bond: to OH; the atom's end groups: (OH); the atom's bonds to the solid: 3)", "what_changes": "the reacting element", "here": "Si"}, {"series": "A molecule breaks one of a surface atom's bonds (the etchant: HCl; the proton's relay: none; the atom's end groups: (OH); the atom's bonds to the solid: 3; the kind of bond: an end group's)", "what_changes": "the surface and its site", "here": "α-cristobalite SiO₂(101) with 4.9 single silanols per nm²; site 1; (*O)₃Si(OH); bond to OH"}], "method": {"slab": "The slab was cut from the bulk crystal, with two sheets of tetrahedra. Its lowest layers are held at the bulk's places, and their cut bonds are capped with H. Its top was annealed with the learned potential PET-MAD-S 1.6, and r²SCAN+rVV10 then chose among several forms. For this record DFT relaxed all but the 40 held atoms of the slab's 112 (Si₃₂H₁₆O₆₄), in a periodic cell of 12.86 by 12.86 Å at 99° (1.63 nm²) that is 22.5 Å high.", "dft": "Plane-wave PAW DFT, with a cutoff of 540 eV (around which the plane waves fade out), the Γ point alone, Gaussian smearing of 0.01 eV and a dipole correction. Each gas is one molecule in a box, at the same cutoff. Structures were converged on r²SCAN+rVV10's own forces, to 0.03 eV/Å unless a doubt says otherwise, by our optimiser, in which a learned potential only chooses the next point. Each energy is then a single point with a search for lower electronic states, magnetic ones included. The values in HSE06-D3(BJ), rev-vdW-DF2, RPBE and ωB97M-V are such single points on r²SCAN+rVV10's structures, and not those methods' own minima or saddles. RPBE has no dispersion term, so can put a state that dispersion binds, as it does a large adsorbed molecule, far too high.", "search": "Paths were searched with the potential PET-MAD (PET-MAD-S 1.6, learned from r²SCAN without spin), with D3(BJ) added. From 1 choice of reacting atoms it relaxed 160 poses with the bonds half made, tried to climb from 11 of them to saddles, and drove the bonds from 16 other starts, and found 22 paths, repeats included. 4 of the lowest paths were then tried in DFT. The record gives one that runs downhill from the gas if there is one, and otherwise the lowest, preferring those without side reactions. Each saddle has a negative curvature in DFT, and was followed down on both sides. A lower path, or another reaction altogether, may exist. Any barrier between the gas and the path's start wasn't searched for in DFT. Beside those counts, a second search from 40 new starts, with another learned potential, offered DFT two further paths. The path that is given came from it. The lowest product was also sought by a second search, from new starts.", "clusters": "A value “on a cluster” is the slab's in ωB97M-V, plus the named method's less ωB97M-V's on H5ClO4Si, which is cut from each structure around the reacting atoms, with H on its 3 cut bonds. A gas is its own cluster. Those runs are the DFT code's, all-electron and scalar-relativistic, with the functionals in x2c-TZVPPall with added diffuse functions, and with no counterpoise correction. CCSD(T) is on restricted Hartree–Fock orbitals, with a frozen core and frozen natural orbitals, in x2c-TZVPPall, and MP2 adds the step to x2c-QZVPPall with diffuse functions, without extrapolating. Whatever the cluster leaves out, such as most of a molecule's binding by dispersion, stays the hybrid's. As a test of the cut, the change from r²SCAN+rVV10 to ωB97M-V in the barrier differs by 0.02 eV between cluster and slab, or 2% of that value. The lowest product has a cluster of its own, around its reacting atoms and any other changed bonds, which is cut from the surface before the step too. No test of that cut is given.", "zero_point_terms": "They are harmonic, from the vibrations of 8 atoms at and around the reacting bonds, with all the others held.", "warnings": "The optimiser's points go through the program's interface for dynamics, which can warn of a trajectory's energy whenever the search jumps to an unrelated structure. A real change of electronic state at a given structure shows against its single point, and is then listed as a doubt."}, "known_errors": ["Where 17 saddles from the same search were set against experiments, mostly for small molecules on silicon and metals, r²SCAN+rVV10's energy from the gas was off by 0.38 eV on average (70% of their mean size), and too low in 16. Against seven measured activation energies of eliminations from silanes, halodisilanes and germanes in the gas, r²SCAN+rVV10 with zero-point terms was off by 0.18 eV on average (8%), and missed our mark on the changes between like reactions (0.28 eV off, or about 100% of their mean size). On those molecules ωB97M-V (7%) and CCSD(T) (5%) met our marks. The highest step of one atom's removal didn't predict the measured activation energies of eight whole etches of Si and SiO₂, and missed our mark. Three of those, all by halogens or their atoms, had a stage for which no path to a stable product was found, and the other five were off by 0.8 eV on average (about 80%).", "In a random 44 steps with a whole barrier, a harder search from another seed moved that by a mean 0.04 eV (3%), and lowered no highest saddle by over 0.05 eV, but in two it found only a barrier 0.3 or 0.5 eV (5 or 48%) higher. Of eight with a partial or stray path, it lowered one by 1.05 eV (75% of those barriers' mean). Of 11 with no barrier, it gave a saddle in one. ", "Energies are electronic ones, extrapolated to no smearing, with no zero-point, thermal or entropy terms and no spin–orbit coupling. They hold for this slab and coverage, and the slab's size wasn't varied for this case."], "reacting_bonds": {"mechanism_searched": "The reacting Si atom gains Cl, and the O atom from which it parts gains H.", "site_and_mechanism": "directly", "bonds_to_form": ["Si81–Cl113", "O105–H114"], "bonds_to_break": ["Cl113–H114", "Si81–O105"]}, "outcome": "Two saddles were found on the path.", "values": [{"quantity": "barrier", "definition": "The energy of saddle 2 less that of the path's start. It's the path's largest rise from a minimum to a later saddle. Each method takes its own largest such value, among the sound states that it calculated, so in CCSD(T) on a cluster it's from the path's start to saddle 1.", "eV": {"r²SCAN+rVV10": 0.99, "CCSD(T) on a cluster": 1.0, "HSE06-D3(BJ)": 0.99, "rev-vdW-DF2": 1.07, "RPBE": 1.28, "ωB97M-V": 0.9}, "agreement": "The slab's 4 methods with dispersion span 0.17 eV, or 17% of r²SCAN+rVV10's value.", "zero_point_term_to_add_eV": {"r²SCAN+rVV10": 0.08}}, {"quantity": "saddle's energy from the gas", "definition": "The energy of saddle 2 less that of the reactants apart. It's negative where the saddle lies below the gas's level. Each method takes its own largest such value, among the sound states that it calculated, so in CCSD(T) on a cluster it's from the reactants apart to saddle 1.", "eV": {"r²SCAN+rVV10": 0.55, "CCSD(T) on a cluster": 0.69, "HSE06-D3(BJ)": 0.54, "rev-vdW-DF2": 0.67, "RPBE": 1.14, "ωB97M-V": 0.57}, "agreement": "The slab's 4 methods with dispersion agree on the sign, and span 0.13 eV, or 24% of r²SCAN+rVV10's value. RPBE, without dispersion, has the same sign as r²SCAN+rVV10.", "zero_point_term_to_add_eV": {"r²SCAN+rVV10": 0.14}}, {"quantity": "reverse barrier", "definition": "The energy of saddle 2 less that of the path's end. It's the largest such rise on the way back from the path's end. Each method takes its own largest such value, among the sound states that it calculated, so in CCSD(T) on a cluster it's from the path's end to saddle 1.", "eV": {"r²SCAN+rVV10": 0.64, "CCSD(T) on a cluster": 0.73, "HSE06-D3(BJ)": 0.71, "rev-vdW-DF2": 0.71, "RPBE": 1.04, "ωB97M-V": 0.65}, "agreement": "The slab's 4 methods with dispersion span 0.07 eV, or 11% of r²SCAN+rVV10's value.", "zero_point_term_to_add_eV": {"r²SCAN+rVV10": 0.01}}, {"quantity": "largest rise", "definition": "Each method's own largest rise from one state to a later one, between the reactants and the products, among the states that it calculated. In r²SCAN+rVV10 it's from the path's start to saddle 2.", "eV": {"r²SCAN+rVV10": 0.99, "CCSD(T) on a cluster": 1.0, "HSE06-D3(BJ)": 0.99, "rev-vdW-DF2": 1.07, "RPBE": 1.28, "ωB97M-V": 0.9}, "agreement": "The slab's 4 methods with dispersion span 0.17 eV, or 17% of r²SCAN+rVV10's value.", "zero_point_term_to_add_eV": {"r²SCAN+rVV10": 0.08}}, {"quantity": "adsorption energy", "definition": "The energy of the path's start less that of the reactants apart. It's negative where the gas binds, before it reacts. Only places near the reacting sites were searched.", "eV": {"r²SCAN+rVV10": -0.44, "CCSD(T) on a cluster": -0.31, "HSE06-D3(BJ)": -0.45, "rev-vdW-DF2": -0.4, "RPBE": -0.14, "ωB97M-V": -0.33}, "agreement": "The slab's 4 methods with dispersion agree on the sign, and span 0.12 eV, or 27% of r²SCAN+rVV10's value. RPBE, without dispersion, has the same sign as r²SCAN+rVV10.", "zero_point_term_to_add_eV": {"r²SCAN+rVV10": 0.06}}, {"quantity": "reaction energy", "definition": "The energy of the products apart less that of the reactants apart. It's negative where the step releases energy. The surface after was relaxed from this path's end, and may not be in its lowest form.", "eV": {"r²SCAN+rVV10": 0.3, "CCSD(T) on a cluster": 0.32, "HSE06-D3(BJ)": 0.19, "rev-vdW-DF2": 0.29, "RPBE": 0.17, "ωB97M-V": 0.29}, "agreement": "The slab's 4 methods with dispersion agree on the sign, and span 0.11 eV, or 37% of r²SCAN+rVV10's value. RPBE, without dispersion, has the same sign as r²SCAN+rVV10.", "zero_point_term_to_add_eV": {"r²SCAN+rVV10": 0.05}}, {"quantity": "reaction energy to the lowest product found", "definition": "The same equation's energy, to the lowest product of a separate search over sites and conformers, which a learned potential proposed and DFT relaxed. No path to that product was calculated. This case's series take this value. Its route or site: directly. In it Si81 is bonded to O85, O78, O57 and Cl113; Cl113 is bonded to Si81.", "eV": {"r²SCAN+rVV10": 0.2, "CCSD(T) on a cluster": 0.23, "HSE06-D3(BJ)": 0.1, "rev-vdW-DF2": 0.19, "RPBE": 0.13, "ωB97M-V": 0.19}, "agreement": "The slab's 4 methods with dispersion agree on the sign, and span 0.10 eV, or 50% of r²SCAN+rVV10's value. RPBE, without dispersion, has the same sign as r²SCAN+rVV10."}, {"quantity": "reaction energy before anything leaves", "definition": "The energy of the path's end less that of the reactants apart.", "eV": {"r²SCAN+rVV10": -0.09, "CCSD(T) on a cluster": -0.04, "HSE06-D3(BJ)": -0.17, "rev-vdW-DF2": -0.04, "RPBE": 0.1, "ωB97M-V": -0.08}, "agreement": "The slab's 4 methods with dispersion agree on the sign, and span 0.13 eV. RPBE, without dispersion, has the opposite sign to r²SCAN+rVV10.", "zero_point_term_to_add_eV": {"r²SCAN+rVV10": 0.13}}, {"quantity": "desorption energy of what leaves", "definition": "The energy of the products apart less that of the path's end. It includes the surface's relaxation afterwards, and no barrier to it was searched for.", "eV": {"r²SCAN+rVV10": 0.39, "CCSD(T) on a cluster": 0.36, "HSE06-D3(BJ)": 0.36, "rev-vdW-DF2": 0.33, "RPBE": 0.07, "ωB97M-V": 0.37}, "agreement": "The slab's 4 methods with dispersion agree on the sign, and span 0.06 eV, or 15% of r²SCAN+rVV10's value. RPBE, without dispersion, has the same sign as r²SCAN+rVV10.", "zero_point_term_to_add_eV": {"r²SCAN+rVV10": -0.09}}], "notes": ["Where two minima follow each other on the path, the saddle between them wasn't located. They can differ in conformation or in bonding.", "No rate is given, since the barrier or the vibrations that were calculated don't support one."], "states": {"about": "All of these are r²SCAN+rVV10's, unless a key names another method. An atom's number is its place in the cell, and a bonded neighbour is any atom within about 1.3 times the sum of the covalent radii, which at a saddle can be a mere contact. Energies count from the surface before the step, with any arriving gas far away. An imaginary wavenumber is from DFT's curvature along a direction that the optimiser's model gave, so its size is a lower limit. Stiff vibrations are the harmonic ones above 1300 cm⁻¹, of the atoms around the reacting bonds alone. A slab's gap and edges are those of the whole thin slab at its k-points, surface states and underside included, so they aren't the material's own. Where a molecule has no bound empty level, its LUMO is a state of its box. The dipole is the whole cell's, and is positive where its positive end is on top.", "in_order": [{"state": "the surface before the step", "is": "a minimum", "lengths_Å": {"Si81–O105": 1.63}, "stiff_vibrations_per_cm": [3805], "bonded_neighbours_Å": {"Si81": "O85 1.62, O78 1.62, O57 1.62, O105 1.63", "O105": "H109 0.96, Si81 1.63"}, "bader_charges_e": {"Si81": 3.35, "O105": -1.45}, "gap_eV": {"r²SCAN+rVV10": 6.72, "HSE06-D3(BJ)": 7.77}, "band_edges_from_the_vacuum_eV": {"r²SCAN+rVV10": {"highest_filled": -8.31, "lowest_empty": -1.59}, "HSE06-D3(BJ)": {"highest_filled": -9.17, "lowest_empty": -1.4}}, "dipole_e_Å": -0.08}, {"state": "the arriving gas", "is": "a molecule of HCl", "lengths_Å": {"Cl113–H114": 1.28}, "stiff_vibrations_per_cm": [2974], "bonded_neighbours_Å": {"Cl113": "H114 1.28", "H114": "Cl113 1.28"}, "bader_charges_e": {"Cl113": -0.29, "H114": 0.29}, "homo_lumo_gap_eV": {"r²SCAN+rVV10": 7.77, "HSE06-D3(BJ)": 8.29}}, {"state": "the path's start", "is": "a minimum", "energy_eV": -0.44, "lengths_Å": {"Si81–Cl113": 3.93, "O105–H114": 1.58, "Cl113–H114": 1.35, "Si81–O105": 1.65}, "stiff_vibrations_per_cm": [2118, 3711], "bonded_neighbours_Å": {"Si81": "O85 1.61, O57 1.61, O78 1.61, O105 1.65", "O105": "H109 0.97, Si81 1.65", "Cl113": "H114 1.35", "H114": "Cl113 1.35"}, "bader_charges_e": {"Si81": 3.36, "O105": -1.43, "Cl113": -0.46, "H114": 0.44, "sum over the atoms from the gas": -0.02}, "gap_eV": {"r²SCAN+rVV10": 6.67, "HSE06-D3(BJ)": 7.76}, "dipole_e_Å": -0.16}, {"state": "saddle 1", "is": "a saddle", "energy_eV": 0.46, "lengths_Å": {"Si81–Cl113": 2.58, "O105–H114": 1.0, "Cl113–H114": 2.02, "Si81–O105": 1.76}, "angles_deg": {"H114–Cl113–Si81": 58, "O105–Si81–Cl113": 73, "Cl113–H114–O105": 120, "Si81–O105–H114": 109}, "imaginary_wavenumber_per_cm": 121, "stiff_vibrations_per_cm": [1471, 3014, 3176], "bonded_neighbours_Å": {"Si81": "O78 1.61, O85 1.61, O57 1.66, O105 1.76, Cl113 2.58", "O105": "H114 1.00, H109 1.00, Si81 1.76", "Cl113": "Si81 2.58", "H114": "O105 1.00"}, "bader_charges_e": {"Si81": 3.33, "O105": -1.41, "Cl113": -0.75, "H114": 0.67}, "gap_eV": {"r²SCAN+rVV10": 5.35, "HSE06-D3(BJ)": 6.18}, "dipole_e_Å": -0.18}, {"state": "intermediate 1", "is": "a minimum", "energy_eV": 0.43, "lengths_Å": {"Si81–Cl113": 2.34, "O105–H114": 0.97, "Cl113–H114": 2.21, "Si81–O105": 1.8}}, {"state": "intermediate 2", "is": "a minimum", "energy_eV": 0.49, "lengths_Å": {"Si81–Cl113": 2.11, "O105–H114": 0.97, "Cl113–H114": 2.87, "Si81–O105": 2.07}}, {"state": "saddle 2", "is": "a saddle", "energy_eV": 0.55, "lengths_Å": {"Si81–Cl113": 2.06, "O105–H114": 0.96, "Cl113–H114": 2.94, "Si81–O105": 2.69}, "angles_deg": {"H114–Cl113–Si81": 77, "O105–Si81–Cl113": 71, "Cl113–H114–O105": 72, "Si81–O105–H114": 112}, "imaginary_wavenumber_per_cm": 60, "stiff_vibrations_per_cm": [1621, 3654, 3801], "bonded_neighbours_Å": {"Si81": "O57 1.62, O85 1.62, O78 1.62, Cl113 2.06", "O105": "H114 0.96, H109 0.97", "Cl113": "Si81 2.06", "H114": "O105 0.96"}, "bader_charges_e": {"Si81": 3.29, "O105": -1.21, "Cl113": -0.79, "H114": 0.6}, "gap_eV": {"r²SCAN+rVV10": 5.38, "HSE06-D3(BJ)": 6.36}, "dipole_e_Å": 0.13}, {"state": "the path's end", "is": "a minimum", "energy_eV": -0.09, "lengths_Å": {"Si81–Cl113": 2.03, "O105–H114": 0.96, "Cl113–H114": 3.25, "Si81–O105": 5.11}, "stiff_vibrations_per_cm": [1650, 3737, 3827], "bonded_neighbours_Å": {"Si81": "O85 1.61, O78 1.61, O57 1.62, Cl113 2.03", "O105": "H114 0.96, H109 0.96", "Cl113": "Si81 2.03", "H114": "O105 0.96"}, "bader_charges_e": {"Si81": 3.3, "O105": -1.19, "Cl113": -0.78, "H114": 0.58}, "gap_eV": {"r²SCAN+rVV10": 5.12, "HSE06-D3(BJ)": 6.26}, "dipole_e_Å": -0.12}, {"state": "the surface after the step", "is": "a minimum", "lengths_Å": {"Si81–Cl113": 2.02}, "bonded_neighbours_Å": {"Si81": "O85 1.61, O78 1.61, O57 1.61, Cl113 2.02", "Cl113": "Si81 2.02"}, "bader_charges_e": {"Si81": 3.3, "Cl113": -0.78}, "gap_eV": {"r²SCAN+rVV10": 6.54, "HSE06-D3(BJ)": 7.5}, "band_edges_from_the_vacuum_eV": {"r²SCAN+rVV10": {"highest_filled": -7.95, "lowest_empty": -1.4}, "HSE06-D3(BJ)": {"highest_filled": -8.79, "lowest_empty": -1.29}}, "dipole_e_Å": 0.07}, {"state": "the leaving gas", "is": "a molecule of H₂O", "lengths_Å": {"O105–H114": 0.96}, "stiff_vibrations_per_cm": [1642, 3811, 3914], "bonded_neighbours_Å": {"O105": "H114 0.96, H109 0.96", "H114": "O105 0.96"}, "bader_charges_e": {"O105": -1.14, "H114": 0.57}, "homo_lumo_gap_eV": {"r²SCAN+rVV10": 7.22, "HSE06-D3(BJ)": 7.97}}]}, "structures": {"about": "Positions in Å of the reacting groups and the atoms that hold them, with the vacuum along +z. The minima and saddles are r²SCAN+rVV10's. The slab is periodic in its plane, so two bonded atoms may be printed a cell apart.", "the path's start": "O57 5.26 11.11 11.60; O78 3.75 13.10 12.43; Si81 5.10 12.26 12.73; O85 6.35 13.26 12.82; O105 4.90 11.52 14.19; H109 4.94 10.55 14.21; Cl113 2.91 12.72 15.97; H114 3.88 12.17 15.20", "saddle 1": "O57 5.25 11.14 11.68; O78 3.64 12.95 12.39; Si81 5.01 12.26 12.87; O85 6.33 13.17 12.84; O105 4.93 11.01 14.11; H109 4.93 10.02 13.97; Cl113 4.34 13.41 15.09; H114 4.58 11.41 14.95", "saddle 2": "O57 5.46 11.29 11.80; O78 3.68 13.03 12.54; Si81 5.13 12.42 12.92; O85 6.24 13.59 12.77; O105 3.78 10.22 13.70; H109 4.33 9.56 14.14; Cl113 5.37 12.16 14.95; H114 3.07 10.44 14.32", "the path's end": "O57 5.29 11.18 11.66; O78 3.74 13.14 12.41; Si81 5.09 12.33 12.78; O85 6.34 13.33 12.83; O105 2.61 8.65 15.30; H109 3.50 8.55 14.95; Cl113 4.87 11.51 14.62; H114 2.33 9.52 15.02"}, "run_times": ["search for the step's paths with the learned potential PET-MAD and D3(BJ) (114 atoms): 3,747 s on 16 vCPUs (AMD EPYC).", "starts for a second search with the learned potential PET-MAD and D3(BJ) (114 atoms): 351 s on 8 vCPUs (Intel Xeon).", "searches for saddles and their ends with a learned potential, and not DFT (114 atoms): 44 s on one shared H100.", "single points on a second search's paths with the learned potential PET-MAD and D3(BJ) (114 atoms): 231 s on 4 vCPUs (AMD EPYC).", "r²SCAN+rVV10 relaxation, with the learned potential PET-MAD choosing the steps, 10 runs (111 to 114 atoms): 28 to 104 s each on 16 vCPUs (AMD EPYC).", "r²SCAN+rVV10 single point, with a search for lower electronic states, 16 runs (111 to 114 atoms): 37 to 57 s each on 16 vCPUs (AMD EPYC).", "r²SCAN+rVV10 relaxation of a molecule in the DFT code, with the learned potential PET-MAD choosing the steps, 2 runs (2 to 3 atoms): 11 to 18 s each on 8 vCPUs (AMD EPYC).", "r²SCAN+rVV10 single point of a molecule in the DFT code, with a search for lower electronic states, 2 runs (2 to 3 atoms): 12 to 15 s each on 8 vCPUs (AMD EPYC).", "r²SCAN+rVV10 search for saddles and their ends in the DFT code, with the learned potential PET-MAD choosing the steps (114 atoms): 1,631 s on 16 vCPUs (AMD EPYC).", "search for the lowest product with the learned potential PET-MAD and D3(BJ) (114 atoms): 164 s on 16 vCPUs (Intel Xeon).", "first guesses at the step's saddles with the learned potential PET-MAD and D3(BJ) (114 atoms): 387 s on 16 vCPUs (AMD EPYC).", "relaxations with a learned potential, and not DFT (111 atoms): 7 s on one shared H100.", "checks of the proposed structures with the learned potential PET-MAD and D3(BJ) (114 atoms): 42 s on 8 vCPUs (AMD EPYC).", "rev-vdW-DF2 single point, with a search for lower electronic states, 2 runs (111 to 112 atoms): 28 to 35 s each on 16 vCPUs (AMD EPYC).", "RPBE single point, with a search for lower electronic states, 2 runs (111 to 112 atoms): 18 to 22 s each on 16 vCPUs (AMD EPYC).", "HSE06-D3(BJ) single point, with a search for lower electronic states (111 atoms): 13 s on one H200.", "ωB97M-V single point, with a search for lower electronic states, 2 runs (111 to 112 atoms): 22 to 23 s each on one H200.", "rev-vdW-DF2 single point of a molecule in the DFT code, with a search for lower electronic states, 2 runs (2 to 3 atoms): 9 to 12 s each on 8 vCPUs (AMD EPYC).", "RPBE single point of a molecule in the DFT code, with a search for lower electronic states, 2 runs (2 to 3 atoms): 6 s each on 8 vCPUs (AMD EPYC).", "HSE06-D3(BJ) single point of a molecule in the DFT code, with a search for lower electronic states, 2 runs (2 to 3 atoms): 10 to 14 s each on 8 vCPUs (AMD EPYC).", "ωB97M-V single point of a molecule in the DFT code, with a search for lower electronic states, 2 runs (2 to 3 atoms): 28 to 33 s each on 8 vCPUs (AMD EPYC).", "HSE06-D3(BJ) single point, with a search for lower electronic states (112 atoms): 17 s on one H100.", "rev-vdW-DF2 single points on 5 structures in the DFT code, with a search for lower electronic states (114 atoms): 141 s on 16 vCPUs (AMD EPYC).", "RPBE single points on 5 structures in the DFT code, with a search for lower electronic states (114 atoms): 90 s on 16 vCPUs (AMD EPYC).", "HSE06-D3(BJ) single points on 5 structures in the DFT code, with a search for lower electronic states (114 atoms): 63 s on one H200.", "ωB97M-V single points on 5 structures in the DFT code, with a search for lower electronic states (114 atoms): 122 s on one H200.", "r²SCAN+rVV10 force constants by finite differences in the DFT code, 6 runs (111 to 114 atoms): 164 to 299 s each on 16 vCPUs (AMD EPYC).", "r²SCAN+rVV10 force constants by finite differences in the DFT code, 2 runs (2 to 3 atoms): 27 to 32 s each on 8 vCPUs (AMD EPYC).", "single points of a molecule or a capped cluster in HSE06-D3(BJ), ωB97M-V, r²SCAN+rVV10, in a triple-zeta basis, in the DFT code, 9 runs (2 to 11 atoms): 3 to 8 s each on 8 vCPUs (AMD EPYC, AMD EPYC 9755).", "CCSD(T) of a molecule or a capped cluster in a triple-zeta basis, with MP2 in a quadruple-zeta one, in the DFT code, 5 runs (2 to 9 atoms): 3 to 49 s each on 8 vCPUs (AMD EPYC, AMD EPYC 9755).", "CCSD(T) of a molecule or a capped cluster in a triple-zeta basis, with MP2 in a quadruple-zeta one, in the DFT code, 4 runs (11 atoms): 13 to 21 s each on 16 vCPUs (AMD EPYC)."]}